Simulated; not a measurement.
{"material": "amorphous SiO₂/largely crystalline HfO₂ with an oxide layer of 50% In and 50% U", "family": "dipole layers between amorphous silica and largely crystalline hafnia", "design": {"dopant": "U", "codopant": "In", "share": 50}, "added_cations_1e14_per_cm2": {"In": 3.63, "U": 3.63}, "method": "Learned potentials made this structure. NEP89 quenched the two films, and PET-MAD relaxed them, and then, with every mass set to 25 u, melted the middle of the stack at 5000 K, held it at 3200 K for 4.5 ps, cooled it to 1400 K in 9 ps and then to 100 K, and relaxed it. r²SCAN at 500 eV (PAW, Γ point, dipole correction) then relaxed it for up to 12 steps, towards 0.12 eV/Å. Atoms tagged 0 stayed where the potentials put them, and those tagged 2 moved as one body. The undoped stacks' and crystalline oxides' values were calculated beforehand in the DFT code, with the same PAW files. A threshold shift is the vacuum step of a blank, which is the same stack with a layer of HfO₂, less this stack's.", "check_against_measurements": "This method missed its check: for six elements, differences between mean shifts were 0.32 V off, where 0.25 was allowed and predicting no change gives 0.44. That supports a large change's direction, and not its size. The other quantities are unchecked. No measured shift was compared for In. No measured shift was compared for U.", "limits": "There is no silicon channel, gate metal or fixed charge, and the layer was put at the interface by hand. The potentials have no explicit long-range electrostatics. PET-MAD's energies favour large dipoles more than r²SCAN's do, so it probably exaggerates differences between layers. The slab's free faces can set its gap. The melt's height is fixed by an assumed volume for each oxide, which the added thickness mostly repeats.", "note": "This is one small glass. Its step scatters from glass to glass by 0.6 to 1.2 V, depending on the layer, so only the mean of many is a prediction. A state's shares are as the DFT code divides it among the atoms, and another division would give other shares.", "zero_of_the_shifts": "The blank only adds HfO₂ to HfO₂, which should shift nothing, yet its vacuum step lies 0.26 ± 0.05 V from that of the stack with no layer, for an unknown cause. So the zero of these shifts is unsure by about that much, and those from the blank were mostly more negative than the measured ones. This layer's mean shift is negative from the blank and positive from the stack with no layer, so the calculation doesn't show which way it moves a threshold.", "threshold_shift_of_all_cells_V": {"mean": -0.14, "standard_error": 0.062, "cells": 125, "mean_from_the_stack_with_no_layer": 0.115}, "left_out_of_the_mean_because": "the gap was under 0.2 eV", "r2SCAN": {"vacuum_step_hafnia_less_silica_eV": -0.817, "slab_gap_eV": 0.028, "highest_filled_state_shares": {"O": 0.09, "Si": 0.0, "Hf": 0.0, "In": 0.0, "U": 0.9}, "lowest_empty_state_shares": {"O": 0.09, "Si": 0.0, "Hf": 0.0, "In": 0.0, "U": 0.9}, "threshold_shift_V": -1.569, "largest_force_left_eV_per_angstrom": 0.063, "dopants": {"In": {"effective_coordination_number": 4.46, "oxygen_bond_angstrom": 2.097, "share_of_its_oxygens_on_Si": 0.4, "share_of_its_oxygens_on_Hf": 0.53}, "U": {"effective_coordination_number": 4.67, "oxygen_bond_angstrom": 2.059, "share_of_its_oxygens_on_Si": 0.24, "share_of_its_oxygens_on_Hf": 0.65}}, "Si_O_Si_bridges": 38, "oxygens_on_one_Si": 20, "O_O_bonds": 1}, "structure_from_the_learned_potentials": {"cell_angstrom": [10.5, 10.5, 30.0], "elements": "O Si Si Si O O O Si O O O Si Si O Si O Si Si Si O Si O O Si O O O Si Si O O O O O Si O O Si O O Si O O O O Si O O Si O O O O Si O Si O O O Si Si O O Si O O O O O O O O Hf O O Hf O O O O Hf O O Hf Hf O Hf O O O Hf O Hf O O O O O Hf O Hf O O O Hf O O Hf O O Hf Hf O O Hf O O O O Hf Hf O O O O Hf O Hf O O Hf O O O Hf O O O Hf O Hf O O Hf O O O O O O O In U O U In O O U O O O U O In O In O O O", "tags": "11100011111001000110111001011001110001011000001100101011000001110010000121212211121221122211111221212111221211112122221122111122221211222222112111111111111111111111111111", "positions_angstrom": [[3.398, 0.634, 13.115], [4.307, 4.364, 11.5], [6.501, 7.238, 9.216], [1.159, 3.825, 6.051], [6.919, 7.622, 6.067], [6.469, 1.469, 6.288], [10.407, 4.009, 9.932], [9.556, 2.765, 10.571], [10.036, 6.345, 14.471], [0.482, 9.006, 14.18], [4.499, 6.77, 14.322], [8.874, 3.632, 6.377], [10.361, 4.846, 8.552], [6.628, 8.68, 16.831], [3.841, 4.795, 5.855], [1.033, 4.197, 7.638], [7.846, 0.888, 6.966], [10.285, 2.525, 13.682], [5.213, 9.889, 9.524], [4.77, 3.497, 5.456], [7.351, 4.78, 11.095], [9.741, 1.334, 9.797], [8.017, 1.018, 16.567], [8.081, 8.376, 6.951], [1.217, 0.791, 8.288], [8.226, 5.343, 12.338], [1.856, 8.238, 7.469], [7.28, 8.232, 15.357], [0.311, 0.11, 9.438], [8.982, 2.022, 6.67], [10.392, 9.069, 8.92], [6.292, 0.18, 8.521], [5.576, 8.35, 9.977], [5.903, 4.407, 11.676], [2.26, 1.358, 7.185], [3.602, 4.779, 7.454], [3.718, 9.927, 8.678], [0.566, 10.32, 15.149], [2.317, 4.683, 5.263], [8.036, 3.403, 10.544], [4.113, 2.02, 13.571], [7.567, 8.204, 8.51], [1.594, 2.268, 6.036], [10.159, 4.002, 5.425], [4.715, 6.122, 5.533], [6.066, 3.047, 6.339], [3.676, 5.794, 11.938], [4.857, 0.083, 10.94], [0.318, 7.854, 7.944], [0.245, 6.421, 8.718], [7.209, 6.576, 15.185], [8.157, 9.908, 6.41], [6.773, 8.863, 13.974], [4.162, 3.597, 8.397], [5.694, 1.549, 13.711], [3.476, 6.946, 13.09], [7.372, 3.883, 5.815], [3.384, 2.216, 7.998], [7.768, 0.681, 8.551], [3.17, 9.232, 7.302], [5.41, 7.195, 6.543], [3.976, 3.968, 9.962], [7.158, 6.042, 10.076], [0.725, 7.433, 14.498], [5.585, 6.609, 8.058], [2.811, 0.039, 6.409], [1.056, 10.354, 10.836], [9.612, 7.793, 6.823], [8.996, 4.578, 7.699], [4.389, 8.449, 6.611], [5.712, 3.369, 7.911], [8.787, 8.68, 15.658], [4.184, 0.024, 24.309], [7.022, 10.325, 18.877], [5.656, 0.025, 22.924], [8.452, 5.172, 14.223], [2.891, 8.782, 24.681], [8.176, 7.023, 22.729], [1.03, 3.504, 14.054], [3.944, 8.495, 17.536], [0.543, 1.381, 18.122], [8.179, 3.524, 22.731], [2.123, 0.035, 15.622], [4.184, 3.525, 24.311], [6.768, 5.277, 23.215], [6.954, 8.85, 21.051], [5.465, 5.458, 15.595], [5.651, 7.026, 22.921], [0.085, 1.774, 24.732], [0.084, 8.776, 24.734], [8.476, 9.766, 17.328], [1.728, 5.248, 21.068], [6.06, 1.833, 19.095], [2.532, 2.03, 17.609], [9.521, 8.803, 21.074], [2.93, 0.026, 22.723], [5.332, 8.773, 24.737], [1.739, 8.808, 21.1], [9.436, 3.524, 24.312], [1.355, 7.564, 16.02], [1.517, 5.279, 23.21], [2.206, 1.734, 20.954], [6.479, 7.061, 19.259], [9.053, 8.078, 18.707], [1.521, 1.777, 23.208], [0.4, 7.028, 22.919], [6.621, 4.1, 14.795], [6.771, 1.775, 23.217], [4.7, 3.222, 19.513], [3.54, 2.372, 15.065], [5.549, 8.794, 18.825], [8.134, 7.206, 20.509], [5.656, 3.526, 22.924], [7.173, 5.328, 21.046], [1.52, 8.777, 23.207], [0.405, 0.026, 22.918], [0.082, 5.276, 24.734], [5.329, 5.276, 24.737], [4.177, 8.563, 20.318], [3.006, 10.394, 20.533], [9.434, 7.025, 24.311], [8.182, 0.019, 22.731], [0.014, 3.01, 19.114], [5.461, 1.838, 17.047], [4.47, 0.338, 19.092], [8.21, 10.477, 20.671], [2.928, 3.527, 22.727], [9.438, 0.023, 24.31], [8.142, 5.277, 24.685], [8.145, 1.777, 24.686], [0.265, 8.85, 19.538], [2.888, 5.281, 24.681], [9.62, 0.134, 19.056], [5.84, 5.204, 17.435], [6.769, 8.775, 23.214], [2.924, 7.034, 22.725], [0.403, 3.527, 22.919], [2.892, 1.778, 24.68], [4.181, 7.027, 24.31], [5.332, 1.775, 24.737], [2.982, 6.86, 20.638], [7.336, 3.454, 19.181], [8.142, 8.774, 24.687], [5.816, 5.058, 19.47], [8.947, 3.188, 14.369], [0.344, 2.562, 16.454], [3.742, 8.457, 12.477], [1.564, 7.354, 19.037], [1.913, 6.863, 13.547], [3.8, 3.22, 12.54], [3.441, 5.025, 15.927], [6.953, 2.112, 15.33], [1.891, 3.656, 15.986], [9.525, 5.556, 20.188], [2.658, 6.806, 17.314], [2.881, 10.088, 11.399], [9.243, 1.869, 21.014], [10.055, 2.528, 12.085], [9.155, 3.706, 20.528], [10.433, 10.346, 16.669], [4.418, 5.443, 20.942], [0.022, 1.01, 14.195], [3.77, 0.628, 16.718], [1.314, 5.12, 17.24], [5.168, 9.84, 13.361], [1.688, 10.325, 18.965], [3.053, 3.655, 20.664], [6.699, 1.413, 20.983], [3.732, 6.025, 18.721], [4.785, 10.171, 15.472]]}, "structure_after_r2SCAN": {"cell_angstrom": [10.5, 10.5, 30.0], "elements": "O Si Si Si O O O Si O O O Si Si O Si O Si Si Si O Si O O Si O O O Si Si O O O O O Si O O Si O O Si O O O O Si O O Si O O O O Si O Si O O O Si Si O O Si O O O O O O O O Hf O O Hf O O O O Hf O O Hf Hf O Hf O O O Hf O Hf O O O O O Hf O Hf O O O Hf O O Hf O O Hf Hf O O Hf O O O O Hf Hf O O O O Hf O Hf O O Hf O O O Hf O O O Hf O Hf O O Hf O O O O O O O In U O U In O O U O O O U O In O In O O O", "tags": "11100011111001000110111001011001110001011000001100101011000001110010000121212211121221122211111221212111221211112122221122111122221211222222112111111111111111111111111111", "positions_angstrom": [[3.342, 0.757, 12.975], [4.3, 4.436, 11.468], [6.499, 7.244, 9.217], [1.159, 3.825, 6.051], [6.919, 7.622, 6.067], [6.469, 1.469, 6.288], [10.397, 4.007, 9.921], [9.52, 2.765, 10.537], [10.022, 6.366, 14.335], [0.396, 9.037, 14.028], [4.408, 6.837, 14.261], [8.874, 3.632, 6.377], [10.361, 4.846, 8.552], [6.56, 8.744, 16.686], [3.841, 4.795, 5.855], [1.033, 4.197, 7.638], [7.846, 0.888, 6.966], [10.25, 2.541, 13.638], [5.22, 9.895, 9.516], [4.77, 3.497, 5.456], [7.349, 4.777, 11.05], [9.712, 1.345, 9.734], [8.024, 1.052, 16.404], [8.081, 8.376, 6.951], [1.217, 0.791, 8.288], [8.244, 5.331, 12.268], [1.856, 8.238, 7.469], [7.219, 8.278, 15.222], [0.287, 0.119, 9.428], [8.982, 2.022, 6.67], [10.392, 9.069, 8.92], [6.287, 0.155, 8.475], [5.578, 8.361, 9.966], [5.896, 4.422, 11.614], [2.26, 1.358, 7.185], [3.602, 4.779, 7.454], [3.718, 9.927, 8.678], [0.482, 10.325, 15.038], [2.317, 4.683, 5.263], [8.006, 3.401, 10.463], [4.08, 2.092, 13.498], [7.567, 8.204, 8.51], [1.594, 2.268, 6.036], [10.159, 4.002, 5.425], [4.715, 6.122, 5.533], [6.066, 3.047, 6.339], [3.716, 5.904, 11.816], [4.882, 0.117, 10.913], [0.318, 7.854, 7.944], [0.245, 6.421, 8.718], [7.144, 6.619, 15.052], [8.157, 9.908, 6.41], [6.748, 8.889, 13.815], [4.162, 3.597, 8.397], [5.673, 1.625, 13.56], [3.45, 7.032, 12.987], [7.372, 3.883, 5.815], [3.384, 2.216, 7.998], [7.768, 0.681, 8.551], [3.17, 9.232, 7.302], [5.41, 7.195, 6.543], [3.953, 3.976, 9.946], [7.17, 6.045, 10.038], [0.691, 7.474, 14.341], [5.585, 6.609, 8.058], [2.811, 0.039, 6.409], [1.015, 10.389, 10.829], [9.612, 7.793, 6.823], [8.996, 4.578, 7.699], [4.389, 8.449, 6.611], [5.712, 3.369, 7.911], [8.73, 8.701, 15.534], [4.056, 0.089, 24.173], [6.944, 10.395, 18.748], [5.529, 0.09, 22.788], [8.431, 5.216, 14.162], [2.764, 8.847, 24.545], [8.049, 7.089, 22.594], [1.067, 3.436, 13.965], [3.874, 8.698, 17.435], [0.458, 1.438, 18.008], [8.052, 3.59, 22.595], [2.047, 0.081, 15.444], [4.056, 3.59, 24.176], [6.64, 5.343, 23.079], [6.832, 8.922, 20.901], [5.429, 5.482, 15.471], [5.524, 7.091, 22.786], [-0.043, 1.839, 24.596], [-0.043, 8.841, 24.598], [8.4, 9.802, 17.195], [1.595, 5.324, 20.934], [5.934, 1.903, 18.98], [2.44, 2.048, 17.495], [9.409, 8.859, 20.935], [2.803, 0.091, 22.587], [5.204, 8.839, 24.601], [1.612, 8.856, 20.968], [9.308, 3.59, 24.176], [1.316, 7.618, 15.853], [1.39, 5.344, 23.074], [2.068, 1.792, 20.823], [6.391, 7.125, 19.131], [8.964, 8.124, 18.579], [1.394, 1.842, 23.072], [0.272, 7.093, 22.783], [6.585, 4.117, 14.702], [6.644, 1.84, 23.081], [4.572, 3.305, 19.364], [3.573, 2.385, 15.018], [5.47, 8.873, 18.776], [8.043, 7.26, 20.369], [5.528, 3.591, 22.789], [7.053, 5.396, 20.918], [1.393, 8.842, 23.071], [0.277, 0.092, 22.782], [-0.045, 5.341, 24.598], [5.202, 5.341, 24.602], [4.068, 8.624, 20.231], [2.89, 10.45, 20.411], [9.306, 7.091, 24.175], [8.054, 0.084, 22.595], [-0.089, 3.065, 19.01], [5.422, 1.791, 16.953], [4.387, 0.419, 19.062], [8.113, 10.549, 20.538], [2.801, 3.592, 22.591], [9.311, 0.088, 24.175], [8.015, 5.343, 24.549], [8.017, 1.842, 24.55], [0.178, 8.898, 19.392], [2.761, 5.346, 24.545], [9.536, 0.191, 18.937], [5.783, 5.269, 17.306], [6.642, 8.84, 23.079], [2.797, 7.1, 22.589], [0.276, 3.593, 22.783], [2.765, 1.843, 24.544], [4.053, 7.092, 24.174], [5.205, 1.84, 24.601], [2.869, 6.92, 20.495], [7.225, 3.518, 19.061], [8.015, 8.84, 24.552], [5.694, 5.138, 19.35], [8.956, 3.276, 14.315], [0.27, 2.617, 16.354], [3.734, 8.539, 12.388], [1.506, 7.429, 18.864], [1.868, 6.939, 13.354], [3.771, 3.367, 12.554], [3.418, 5.034, 15.831], [6.832, 2.132, 15.276], [1.888, 3.647, 15.92], [9.399, 5.614, 20.028], [2.628, 6.868, 17.156], [2.852, 10.131, 11.353], [9.138, 1.929, 20.888], [9.996, 2.516, 12.038], [9.028, 3.762, 20.393], [10.393, 10.326, 16.58], [4.294, 5.491, 20.838], [-0.12, 1.012, 14.125], [3.69, 0.531, 16.623], [1.306, 5.183, 17.124], [5.208, 9.966, 13.186], [1.609, 10.368, 18.835], [2.907, 3.714, 20.514], [6.601, 1.485, 20.868], [3.715, 6.153, 18.628], [4.707, 10.23, 15.257]]}, "run_times": ["melt and quench of 2 cells with the learned potential PET-MAD, 64 runs (170 atoms): 2,720 to 5,560 s each on 4 vCPUs (AMD EPYC, Intel Xeon).", "r²SCAN relaxation, 128 runs (170 atoms): 458 to 3,159 s each on 16 vCPUs (AMD EPYC, Intel Xeon).", "HSE06 single point, 4 runs (170 atoms): 828 to 1,350 s each on 16 vCPUs (AMD EPYC, Intel Xeon)."]}